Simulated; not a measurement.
{"formula": "Ta4NiP", "space_group": "P4/mcc", "property": "surface energy and work function", "of": {"face": "(1 0 0)", "terminations": ["P, with Ta at 1.00 Å beneath it as cut", "Ta, with Ta at 1.07 Å and Ni at 2.06 Å beneath it as cut"]}, "method": {"name": "r²SCAN on a slab", "program": "dft", "known_error": "In our r²SCAN tests, work functions were 0.2 eV too low on average and up to 0.7 (37 faces of 16 crystals), and five elements' mean surface energies within 21% of measurement; compounds' are untested."}, "notes": ["The surface stress is rough: in our test on one face of a metal, it went from 0.8 to 1.9 N/m with the mesh and the thickness.", "The cut breaks 33.1 Ta–Ta (2.81 to 3.26 Å) and 26.5 Ta–P (2.61 Å) bonds per nm², for the two new faces together.", "The slab's two sides differ, so its energy and stress are their means, and any pair of numbers is in the order of the terminations.", "The slab is bare and stoichiometric. A learned potential (PET-OMat) chose its cut and starting positions, from which r²SCAN relaxed it, with its middle held. A reconstruction may have been missed, and no other thickness was tried.", "The values leave out spin–orbit coupling.", "The remaining notes are on the crystal's structure and ground state.", "A real form can lie above another if it is made at high pressure or temperature. DFT can also misrank two forms, as r²SCAN puts rutile above anatase, and hcp Co above bcc."], "caution": "The crystal's structure or ground state is in some doubt; see the notes after the results.", "structure": {"cell": {"a": 6.13, "c": 4.923}, "sites": [["Ta", "8m", 0.1612, 0.3365, 0], ["Ni", "2a", 0, 0, 0.25], ["P", "2c", 0.5, 0.5, 0.25]], "relaxed_in": "r²SCAN", "starting_structure": "a calculated one from the Materials Project", "slab": {"atoms": 24, "thickness_A": 12.3, "surface_cell": {"a": 4.92, "b": 6.13, "gamma": 90.0}}}, "values": {"mean_surface_energy_J_per_m2": 2.78, "work_function_eV": [4.39, 3.83], "mean_tensile_surface_stress_averaged_over_directions_N_per_m": 3.0, "outer_atoms_move_out_from_slab_middle_A": [{"P": -0.09}, {"Ta": -0.13}]}, "ground_state": {"method": "r²SCAN", "program": "dft", "energy_above_hull_meV_per_atom": 129, "magnetic_order": "none"}, "notes_on_the_results": {"notes": ["Another cut of this face gives 2.54 J/m².", "The remaining notes are on the crystal's structure and ground state.", "The crystal lies 129 meV per atom above another structure of this formula, one from our own calculations in space group P4/nbm."]}, "run_times": {"this_property": ["The learned potential PET-OMat, first guess at the structure, which DFT may not use (12 atoms): 9 s on 4 vCPUs (Intel Xeon).", "The learned potential PET-OMat, screening and relaxations of candidate slabs, 3 runs (at most 112 atoms): from 34 s (1 face) to 3.8 min (13 faces) on 16 vCPUs (AMD EPYC), summing to 5.3 min.", "r²SCAN relaxation in a fixed cell, 5 runs (cell with vacuum): from 34 s (24 atoms, 48 k-points, 6 steps) to 2.5 min (72 atoms, 25 k-points, 7 steps) on 16 vCPUs (AMD EPYC), summing to 5.5 min.", "r²SCAN single point, 9 runs: from 9 s (12 atoms, 1,134 k-points) to 1.8 min (72 atoms, 49 k-points, cell with vacuum) on 16 vCPUs (AMD EPYC), summing to 6.2 min.", "Together these used 4.5 vCPU-hours.", "These runs were for 5 cuts of its faces together."]}}